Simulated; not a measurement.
{"formula": "NiPt2Cu", "space_group": "P4/mmm", "property": "magnetocrystalline anisotropy and orbital moments", "method": {"name": "r²SCAN with spin–orbit coupling, in the projected form, by second variation, summed by tetrahedra", "program": "dft", "known_error": "On 20 ferromagnetic metals in our tests, given their measured structures and orders, it had the measured easy direction for 16 and the anisotropy constant within a factor of two for 10, but another order can reverse its sign. r²SCAN has no unique form for spins that can tilt. On 60 random magnets with small cells, in the DFT code but with smearing, older PAW data and coarser k-meshes, the spin–orbit part in its multicollinear form, which we trust less, differed from the projected form's by a median of 21%, and had the other sign for 6. In the projected form, second variation came within 10% of self-consistent runs for 56 of the 58 of those that had both."}, "notes": ["With so heavy an element, second variation can be a third off a self-consistent result.", "The anisotropy is for 0 K, and includes the dipolar energy. We haven't tested the orbital moments against measurements.", "The remaining notes are on the crystal's structure and ground state.", "r²SCAN can give a metal moments that are too large, or that the real one lacks, and can choose the wrong order."], "values": {"anisotropy_constant_MJ_per_m3": -1.84, "anisotropy_energy_meV_per_magnetic_atom": -0.61, "easy_plane_at_right_angles_to": "c", "direction_is_clear_of_the_k_point_error": true, "field_that_turns_it_out_of_the_plane_T": 16, "spin_magnetisation_T": 0.29, "orbital_moments_μB": {"spins along c": {"Ni": 0.051, "Pt": 0.05}, "spins along [110]": {"Ni": 0.005, "Pt": 0.073}}}, "structure": {"cell": {"a": 3.862, "c": 3.566}, "sites": [["Ni", "1a", 0, 0, 0], ["Pt", "2e", 0, 0.5, 0.5], ["Cu", "1c", 0.5, 0.5, 0]], "relaxed_in": "r²SCAN", "starting_structure": "a calculated one from the Alexandria database"}, "ground_state": {"method": "r²SCAN", "program": "dft", "energy_above_hull_meV_per_atom": 24, "magnetic_order": "ferromagnetic"}, "notes_on_the_results": {"notes": ["Spin–orbit coupling is added to the collinear state by second variation. In r²SCAN the spin moments within atomic spheres are Ni 0.94, Pt 0.22 μB.", "The spins lie in the plane at right angles to c. Along c they cost 0.61 meV per magnetic atom more, so K = −1.84 MJ/m³, to within about 0.31 from the k-points and how they are summed.", "In meV per magnetic atom, the energy along [110] less that along c is made of −0.49 from spin–orbit coupling in second variation with smearing, −0.12 from removing the smearing and +0.00 from the dipolar fields between the atoms (without a sample's shape). Half the change in each element's spin–orbit energy is Ni +0.55, Pt −0.98, Cu +0.04. That splits what two elements cause together equally between them, and would add up to the first part if second order were exact.", "Orbital moments are means over a site's atoms, projected on orthogonalised (Löwdin) atomic orbitals, in second variation, and positive where parallel to the atom's spin.", "As a magnet it has no easy axis, and so no magnetic hardness.", "The dipolar part is summed over the spin density of the run without spin–orbit coupling. It leaves out each atom's field on itself, taking an atom to be all the points that lie nearest to it.", "In its projected form, r²SCAN sees the spin density only along the direction that is being tested, so a tilt of the spins away from that direction has no exchange field.", "The finest k-mesh has 18,522 points. The directions' energies are summed on it by tetrahedra, which have no smearing but converge more slowly with the k-mesh. The density, the spin and orbital moments and the elements' shares have a Gaussian smearing of 0.1 eV. The PAW data and the cutoff, of 627 eV, are the defaults of the DFT code."]}, "run_times": {"this_property": ["r²SCAN single point (4 atoms, 686 k-points, spin-polarised): 24 s on 4 vCPUs (Intel Xeon).", "NumPy and SciPy, dipolar sum over the spin density: 3 s on 4 vCPUs (Intel Xeon).", "r²SCAN single point with force-theorem magnetic anisotropy, continued from the converged state, 2 runs (4 atoms, 686 k-points, spin-polarised): 3.1 min (5,488-point k-mesh for the non-self-consistent bands) and 6.0 min (18,522-point k-mesh for the non-self-consistent bands) on 4 vCPUs (Intel Xeon).", "Together these used 38 vCPU-minutes."]}}